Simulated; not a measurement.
{"formula": "CaZrTeO6", "space_group": "P-31c", "property": "relaxed structure and formation energy", "method": {"name": "r²SCAN", "program": "dft", "known_error": "On oxides and halides in our tests, it missed measured formation enthalpies by 0.07 eV per atom and volumes by 1% on average. Its competing phases and elements may have used any of our builds. Put on one zero, their energies agreed within 0.13 meV per atom in nine of ten, but about one magnetic run in fifty ended in another state."}, "notes": ["A learned potential took the relaxation's first steps, and DFT finished it. No distortion of lower symmetry was looked for, except any that an order of spins or orbitals brings, so the crystal may be unstable against one.", "The values with spin–orbit coupling rest on a further run, with no atom moved. All the others leave it out.", "The hull is built from a list of measured and predicted phases of these elements, in the same method. Most of those were relaxed by a learned potential and then loosely by DFT, which in a few left the potential's cell as it was.", "In our tests the cohesive energies of 22 transition metals missed by 0.4 eV per atom on average, and a compound carries its elements' errors in proportion.", "The gap in r²SCAN is typically 20 to 30% too narrow, by our tests."], "values": {"formation_energy_eV_per_atom": -2.519, "energy_above_hull_meV_per_atom": 43, "cohesive_energy_eV_per_atom": 5.53, "band_gap_eV": 3.83, "gap_is_direct": false, "least_direct_gap_eV": 3.87, "density_g_per_cm3": 4.79, "volume_Å3_per_atom": 13.66, "magnetic_order": "none", "formation_energy_with_spin_orbit_eV_per_atom": -2.511, "band_gap_with_spin_orbit_eV": 3.84, "least_direct_gap_with_spin_orbit_eV": 3.87, "dimensions_of_bonding": 3, "is_polar": false, "nearest_neighbours_Å": {"Te–O": 1.93, "Zr–O": 2.11, "Ca–O": 2.41}, "neighbours": {"Ca": "6 O at 2.41 Å [CaO₆ octahedron]", "Zr": "6 O at 2.11 Å [ZrO₆ octahedron, angles 75 to 96°]", "Te": "6 O at 1.93 Å [TeO₆ octahedron, angles 84 to 92°]", "O": "1 Te at 1.93 Å, 1 Zr at 2.11 Å (Te–O–Zr 100°) and 1 Ca at 2.41 Å"}, "shortest_distances_of_other_pairs_Å": {"Ca–Zr": 3.96}, "lowest_mixture_of_other_formulas": [{"formula": "CaTeO4", "space_group": "Pbcn", "share_of_atoms": 0.667, "formation_energy_eV_per_atom": -1.963, "structure_is_from": "the Materials Project"}, {"formula": "ZrO2", "space_group": "P2_1/c", "share_of_atoms": 0.333, "formation_energy_eV_per_atom": -3.742, "structure_is_from": "the Materials Project"}], "energy_above_that_mixture_meV_per_atom": 37}, "structure": {"cell": {"a": 5.378, "c": 9.818}, "sites": [["Ca", "2b", 0, 0, 0], ["Zr", "2c", "1/3", "2/3", 0.25], ["Te", "2d", "2/3", "1/3", 0.25], ["O", "12i", 0.0247, 0.3799, 0.6407]], "relaxed_in": "r²SCAN", "before_relaxation": {"source": "a calculated one from the Alexandria database", "space_group": "P-31c", "cell": {"a": 5.441, "c": 9.971}, "sites": [["Ca", "2b", 0, 0, 0], ["Zr", "2c", "1/3", "2/3", 0.25], ["Te", "2d", "2/3", "1/3", 0.25], ["O", "12i", 0.0241, 0.3796, 0.6408]]}}, "notes_on_the_results": {"notes": ["Through its 6 O, Ca shares corners with 6 Zr and 6 Te. Through its 6 O, Zr shares edges with 3 Te, and corners with 6 Ca. Through its 6 O, Te shares edges with 3 Zr, and corners with 6 Ca.", "The formation energy is relative to fcc Ca, ω-Zr (lower in r²SCAN than its usual form), trigonal Te and O₂ molecules.", "The crystal lies 43 meV per atom above another structure of this formula, one from our own calculations in space group Pna2_1. That structure has a formation energy of −2.562 eV per atom and 12.8 Å³ per atom, and is listed with 36 atoms in its primitive cell. On its own mesh of k-points, that structure's gap is 3.7 eV in r²SCAN.", "No moments survive from a start with parallel spins.", "The band gap is indirect, from M to Γ. The least direct gap lies at Γ."]}, "run_times": {"relaxation_and_ground_state": ["The learned potential PET-MAD, first guess at the structure, which DFT may not use (18 atoms): 11 s on 4 vCPUs (AMD EPYC).", "r²SCAN single point, 3 runs (18 atoms): from 8 s (32 k-points) to 17 s (196 k-points) on 4 vCPUs (AMD EPYC), summing to 39 s.", "r²SCAN relaxation (18 atoms, 48 k-points, 5 steps): 15 s on 4 vCPUs (AMD EPYC).", "r²SCAN single point with band energies (18 atoms, 48 k-points, bands at 52 k-points): 8 s on 16 vCPUs (AMD EPYC).", "r²SCAN single point with band energies (18 atoms, 48 k-points, bands at 21 k-points): 14 s on 4 vCPUs (AMD EPYC).", "r²SCAN+SOC single point with band energies (18 atoms, 32 k-points, bands at 10 k-points): 13 s on 16 vCPUs (AMD EPYC).", "Together these used 11 vCPU-minutes."]}}